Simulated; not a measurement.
{"formula": "HgGaSbTe", "space_group": "R3m", "property": "band gap", "method": {"name": "HSE06, without phonons or spin–orbit coupling, but for the values that name the coupling", "program": "dft"}, "notes": ["The change that spin–orbit coupling makes to the gap is from HSE06 made self-consistent with it.", "In our tests on 16 gaps under 4 eV, HSE06 with the coupling was 0.2 eV narrower than measured on average, and it can be 1 eV narrower in an ionic crystal."], "caution": "Some of these results are doubtful; see the notes after them.", "structure": {"cell": {"a": 4.422, "c": 22.21}, "sites": [["Hg", "3a", 0, 0, 0], ["Ga", "3a", 0, 0, 0.4921], ["Sb", "3a", 0, 0, 0.1227], ["Te", "3a", 0, 0, 0.611]], "relaxed_in": "r²SCAN+rVV10", "starting_structure": "a calculated one, made by putting other elements into a structure from the Materials Project or the Crystallography Open Database and relaxing it with the learned potential PET-OMat"}, "values": {"band_gap_eV": 0.23, "gap_type": "direct", "valence_top_at": "Γ", "conduction_bottom_at": "Γ", "least_direct_gap_eV": 0.23, "band_gap_with_spin_orbit_eV": 0.0}, "ground_state": {"method": "r²SCAN+rVV10", "program": "dft", "energy_above_hull_meV_per_atom": 29, "band_gap_eV": 0.0, "band_gap_with_spin_orbit_eV": 0.0, "magnetic_order": "none"}, "notes_on_the_results": {"notes": ["With the coupling, any gap is under 0.05 eV.", "The remaining notes are on the crystal's structure and ground state.", "The ground state's bands, in r²SCAN+rVV10, touch or overlap only slightly, and that functional can close a real gap."], "on_the_method": {"known_error": "In our tests on 27 semiconductors to which it gave under 1 eV, HSE06 missed the measured gap by 0.2 eV on average."}}, "run_times": {"this_property": ["HSE06 single point with band energies, 4 runs (4 atoms, 108 k-points): from 16 s (bands at 1 k-point) to 58 s (bands at 3 k-points) on 16 vCPUs, summing to 2.7 min.", "HSE06+SOC single point with band energies (4 atoms, 108 k-points, bands at 1 k-point): 1.7 min on 16 vCPUs (AMD EPYC).", "Together these used 70 vCPU-minutes."]}}